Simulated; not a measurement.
{"formula": "CdP2", "space_group": "P4_32_12", "property": "the electronic and static permittivities, Born charges and optical vibrations at Γ", "method": {"name": "the dielectric response, starting from the crystal as relaxed in B3LYP", "program": "our DFT code", "as_run": ["Our DFT code calculated the response to a field and the vibrations at Γ by perturbation theory in B3LYP, for the relaxed crystal. The force constants come from a coarser k-mesh than usual, and are corrected by the change that r²SCAN shows between the two."], "in_general": "Perturbation theory gives the electronic permittivity and, except in most magnets, the Born charges. Where it can't take the ground state's functional, another stands in. Harmonic vibrations give the ions' part. Against measurements, r²SCAN's electronic permittivity was typically 5% off (HSE06's 2%), at worst 31% high or 66% low, and the top frequency 3%. Across 120 crystals, r²SCAN's static permittivity was typically 4% off below 20, and 21% above. Our DFT code gives the electrons' response and force constants. A repeat uses VASP. Our own scripts take slopes where runs give only forces or Berry phases, impose symmetry and sum rules, find the modes, and apply Gonze and Lee's formulas."}, "notes": ["Our DFT code calculated the response to a field and the vibrations at Γ by perturbation theory in B3LYP, for the relaxed crystal. The force constants come from a coarser k-mesh than usual, and are corrected by the change that r²SCAN shows between the two."], "caution": "Some of these results are doubtful; see the notes after them.", "values": {"electronic_permittivity": null, "static_permittivity": null, "refractive_index": null, "birefringence": null, "lowest_optical_vibration_at_Γ_in_cm⁻¹": null, "highest_vibration_at_Γ_without_the_longitudinal_shift_in_cm⁻¹": null, "highest_vibration_at_Γ_with_the_longitudinal_shift_in_cm⁻¹": null}, "structure": {"cell": {"a": 5.41, "c": 20.119}, "sites": [["Cd", "8b", 0.1313, 0.3451, 0.2012], ["P", "8b", 0.0167, 0.0263, 0.6258], ["P", "8b", 0.1915, 0.7099, 0.4343]], "relaxed_in": "B3LYP", "starting_structure": "a calculated one from the Materials Project"}, "notes_on_the_results": {"notes": ["This tool's values are printed only as calculated, and are too unsure to count as results. The response to a field didn't converge with the k-points of our usual mesh, nor with those of a finer one.", "Electronic permittivity ε∞, with the ions held: 8.22 in the plane of a and b and 7.80 along c, with a mean of 8.08. Well below the gap and above the vibrations, the mean gives a refractive index of 2.843, and the birefringence is 0.074, with the lower index for a field along c.", "Born charges in e, as means over directions: Cd +1.98 (principal values +1.54, +1.98 and +2.41), P1 −1.05 (principal values −1.46, −1.34 and −0.35), P2 −0.92 (principal values −1.47, −1.17 and −0.13).", "Static permittivity, with the ions free and the cell held: 10.3 in the plane of a and b and 10.1 along c, with a mean of 10.3. Of the 2.17 that the ions add to the mean, 0.75 comes from the vibration at 174 cm⁻¹ (kinetic energy 65% P and 35% Cd), 0.61 from that at 191 cm⁻¹ (64% P and 36% Cd) and 0.26 from that at 122 cm⁻¹ (81% P and 19% Cd). The polar vibrations' mean frequency, weighted by what each adds and taken over inverse squares, is 169 cm⁻¹. That leaves out those under 81 cm⁻¹, which together add only 0.06.", "Optical vibrations at Γ, without the longitudinal shift, run from 42 to 453 cm⁻¹, and number 69. The lowest one's kinetic energy is 71% Cd and 29% P, and the highest one's 100% P. With the field that a long polar wave brings, the highest frequency in any direction is 454 cm⁻¹."], "on_the_method": {"caveats": ["This tool's values are printed only as calculated, and are too unsure to count as results."]}}, "run_times": {"this_calculation": ["Our DFT code, B3LYP DFPT Γ-point phonons with their ground state (24 atoms, 9 k-points): 15 min on 32 vCPUs (AMD EPYC).", "Our DFT code, r²SCAN DFPT Γ-point phonons with their ground state, 2 runs (24 atoms): 3.4 min (9 k-points) and 5.6 min (32 k-points) on 16 vCPUs (AMD EPYC).", "Our DFT code, B3LYP single point (24 atoms, 16 k-points): 86 s on 16 vCPUs (AMD EPYC).", "Our DFT code, B3LYP DFPT permittivity and Born charges with their ground state, 2 runs (24 atoms): 9.6 min (16 k-points) and 5.9 h (36 k-points) on 32 vCPUs (Intel Xeon).", "Our DFT code, r²SCAN DFPT permittivity and Born charges with their ground state, 3 runs (24 atoms): from 2.1 min (16 k-points) to 3.7 min (36 k-points) on 16 vCPUs, summing to 8.9 min.", "Together these used 208 vCPU-hours."]}}